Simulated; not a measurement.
{"formula": "Li4NiPdGe2", "space_group": "P-4m2", "property": "band gap", "method": {"name": "HSE06, without phonons or spin–orbit coupling", "program": "dft", "known_error": "In our tests HSE06 closed several narrow gaps, of up to 0.3 eV, and an optical one of 0.75 eV. A zero can also be false where the real crystal has a lower symmetry."}, "structure": {"cell": {"a": 4.156, "c": 5.949}, "sites": [["Li", "1a", 0, 0, 0], ["Li", "1c", 0.5, 0.5, 0.5], ["Li", "2g", 0, 0.5, 0.2414], ["Ni", "1b", 0.5, 0.5, 0], ["Pd", "1d", 0, 0, 0.5], ["Ge", "2g", 0, 0.5, 0.7696]], "relaxed_in": "r²SCAN", "starting_structure": "a calculated one from the Open Quantum Materials Database"}, "values": {"band_gap_eV": 0.0}, "ground_state": {"method": "r²SCAN", "program": "dft", "energy_above_hull_meV_per_atom": 13, "band_gap_eV": 0.0, "magnetic_order": "none"}, "run_times": {"this_property": ["HSE06 single point with band energies (8 atoms, 245 k-points, bands at 7 k-points): 34 s on 16 vCPUs (Intel Xeon)."]}}